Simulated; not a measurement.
{"formula": "V5Ru6Pd", "space_group": "Immm", "property": "relaxed structure and formation energy", "method": {"name": "r²SCAN", "program": "dft", "known_error": "On magnetic metals in our tests, it missed measured formation enthalpies by 0.08 eV per atom and volumes by 2% on average. Its competing phases and elements may have used any of our builds. Put on one zero, their energies agreed within 0.13 meV per atom in nine of ten, but about one magnetic run in fifty ended in another state."}, "notes": ["A learned potential took the relaxation's first steps, and DFT finished it. No distortion of lower symmetry was looked for, except any that an order of spins or orbitals brings, so the crystal may be unstable against one.", "The hull is built from a list of measured and predicted phases of these elements, in the same method. Most of those were relaxed by a learned potential and then loosely by DFT, which in a few left the potential's cell as it was.", "In our tests the cohesive energies of 22 transition metals missed by 0.4 eV per atom on average, and a compound carries its elements' errors in proportion.", "The states at the Fermi level are averaged over about 0.1 eV.", "A label such as V1 counts that element's sites, in the structure's order.", "The formation energy is relative to bcc V, hcp Ru and fcc Pd (ferromagnetic in r²SCAN, unlike the real metal; the moments lower that metal by about 10 meV per Pd atom).", "Our list of phases has no other structure of this formula, so none was compared.", "r²SCAN can give a metal moments that are too large, or that the real one lacks, and can choose the wrong order."], "structure": {"cell": {"a": 4.174, "b": 6.287, "c": 12.404}, "sites": [["V", "2a", 0, 0, 0], ["V", "4i", 0, 0, 0.351], ["V", "4j", 0.5, 0, 0.1768], ["Ru", "4h", 0, 0.2784, 0.5], ["Ru", "8l", 0, 0.2315, 0.1715], ["Pd", "2d", 0.5, 0, 0.5]], "relaxed_in": "r²SCAN", "before_relaxation": {"source": "a calculated one from the Alexandria database", "space_group": "Immm", "cell": {"a": 4.138, "b": 6.545, "c": 12.29}, "sites": [["V", "2a", 0, 0, 0], ["V", "4i", 0, 0, 0.3535], ["V", "4j", 0.5, 0, 0.1811], ["Ru", "4h", 0, 0.28, 0.5], ["Ru", "8l", 0, 0.2284, 0.1704], ["Pd", "2d", 0.5, 0, 0.5]]}}, "values": {"formation_energy_eV_per_atom": -0.246, "energy_above_hull_meV_per_atom": 61, "cohesive_energy_eV_per_atom": 5.68, "band_gap_eV": 0.0, "states_at_fermi_level_per_eV_per_atom": 0.72, "unenhanced_sommerfeld_coefficient_mJ_per_K2_per_mol_of_atoms": 1.7, "density_g_per_cm3": 9.87, "volume_Å3_per_atom": 13.56, "magnetic_order": "ferromagnetic", "kind_of_order_is_decided_in_this_method": true, "net_moment_μB_per_formula_unit": 1.58, "dimensions_of_bonding": 3, "is_polar": false, "nearest_neighbours_Å": {"V–Ru": 2.51, "Ru–Pd": 2.72}, "neighbours": {"V1": "8 Ru (4 at 2.51 and 4 at 2.58 Å), 4 V at 3.03 Å and 2 Pd at 3.14 Å", "V2": "8 Ru (2 at 2.55, 2 at 2.66 and 4 at 2.70 Å), 2 Pd at 2.79 Å and 4 V (2 at 3.00 and 2 at 3.16 Å)", "V3": "8 Ru (2 at 2.53, 4 at 2.55 and 2 at 2.60 Å) and 6 V (2 at 3.00, 2 at 3.03 and 2 at 3.16 Å)", "Ru1": "6 V (2 at 2.51, 2 at 2.55 and 2 at 2.60 Å), 2 Pd at 2.72 Å and 5 Ru (1 at 2.79 and 4 at 2.98 Å)", "Ru2": "7 V at 2.53 to 2.70 Å, 1 Pd at 2.72 Å and 5 Ru (2 at 2.86, 1 at 2.91 and 2 at 2.98 Å)", "Pd": "8 Ru at 2.72 Å and 6 V (4 at 2.79 and 2 at 3.14 Å)"}, "lowest_mixture_of_other_formulas": [{"formula": "V3Ru5", "space_group": "Pbam", "share_of_atoms": 0.688, "formation_energy_eV_per_atom": -0.29, "structure_is_by_analogy": true}, {"formula": "V5Ru3", "space_group": "Cmmm", "share_of_atoms": 0.188, "formation_energy_eV_per_atom": -0.367, "structure_is_from": "Alexandria"}, {"formula": "VPd2", "space_group": "Immm", "share_of_atoms": 0.125, "formation_energy_eV_per_atom": -0.314, "structure_is_from": "the Materials Project"}], "energy_above_that_mixture_meV_per_atom": 61}, "run_times": {"relaxation_and_ground_state": ["The learned potential PET-OMat, first guess at the structure, which DFT may not use (12 atoms): 9 s on 4 vCPUs (AMD EPYC).", "r²SCAN single point, 2 runs (12 atoms): 11 s (320 k-points, light settings) and 12 s (72 k-points, spin-polarised) on 4 vCPUs (AMD EPYC).", "r²SCAN single point, 20 runs (spin-polarised): from 9 s (12 atoms, 320 k-points, light settings) to 81 s (24 atoms, 240 k-points, light settings) on 16 vCPUs, summing to 13 min.", "r²SCAN relaxation, 3 runs (12 atoms, 243 k-points, spin-polarised, 7 steps): 31 to 46 s each on 16 vCPUs (AMD EPYC), summing to 1.9 min.", "r²SCAN single point, 7 runs (24 atoms, spin-polarised, light settings): from 85 s (200 k-points) to 6.0 min (216 k-points) on 16 vCPUs, summing to 25 min.", "r²SCAN single point with band energies (12 atoms, 540 k-points, bands at 210 k-points, spin-polarised): 24 s on 16 vCPUs (AMD EPYC).", "Together these used 11 vCPU-hours."]}}